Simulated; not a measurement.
{"formula": "TiFe4Si2", "space_group": "P4_2/mnm", "property": "magnetic moments under pressure", "method": {"name": "r²SCAN, from cells of slightly less and more volume with the shape and atoms relaxed, at 0 K", "program": "dft", "known_error": "In our tests of r²SCAN on three strongly magnetic metals, the net moment's fall with pressure was within 12% of the measured one in two of them, but three times too small in YFe₂, and in 29 crystals whose d ln m/d ln V was 1 or more, another meta-GGA found no magnetic order in half, and typically differed by a factor of two in the rest."}, "notes": ["The remaining notes are on the crystal's structure and ground state.", "r²SCAN puts the magnetic metals Cr, Fe and Co too low in energy beside many of their compounds, so one that has been made can seem unstable, most of all where that element is among its competing phases.", "r²SCAN can give a metal moments that are too large, or that the real one lacks, and can choose the wrong order."], "caution": "Some of these results are doubtful; see the notes after them.", "structure": {"cell": {"a": 6.749, "c": 3.893}, "sites": [["Ti", "2a", 0, 0, 0], ["Fe", "8i", 0.14, 0.6067, 0], ["Si", "4f", 0.2882, 0.2882, 0]], "relaxed_in": "r²SCAN", "starting_structure": "a guess, made by putting other elements into a structure that a learned potential had relaxed, and scaling its cell"}, "values": {"log_moment_slope_with_log_volume": 1.32, "hydrostatic_bulk_modulus_GPa": 149}, "ground_state": {"method": "r²SCAN", "program": "dft", "energy_above_hull_meV_per_atom": 121, "magnetic_order": "ferromagnetic"}, "notes_on_the_results": {"notes": ["With 2% less and more volume (steps of 0.02 in ln V), and the shape and atoms relaxed, in the same magnetic order, the pressure changes by +3.08 and −2.88 GPa, which is a bulk modulus of 149 GPa. Each 1% of volume changes a by 0.37% and c by 0.25%.", "The integral of the spin density's size, which is 1.54 μB per atom, changes by −2.75% when squeezed and by +2.55% when stretched, so d ln m/d ln V is 1.32. The net moment changes by −0.201 and +0.170 μB per formula unit.", "Its elastic constants didn't settle whether the structure is mechanically stable, and these results are for it with its symmetry kept."]}, "run_times": {"this_property": ["r²SCAN relaxation in a fixed cell, 7 runs (14 atoms, 504 k-points, spin-polarised): from 27 s (1 step) to 59 s (4 steps) on 16 vCPUs (Intel Xeon), summing to 4.7 min."]}}